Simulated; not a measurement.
{"formula": "Ag3(AsF6)F2", "space_group": "C222", "property": "dielectric response", "method": {"name": "r²SCAN perturbation theory for the field, and r²SCAN+rVV10 finite displacements for the vibrations, at 0 K", "program": "dft"}, "notes": ["The indices and the reflectance, at normal incidence, hold well below the gap and above the vibrations, and the polarisability is by Clausius and Mossotti's relation. A single permittivity is a mean over directions, and the single index and the reflectance follow from the mean electronic permittivity. The principal indices are listed lowest first, and the birefringence is their spread.", "Tensors have x along a and y in the plane of a and b, and a Born tensor is that of the atom at its site's listed position, with a row for each direction of the field. An element's sites are numbered in the structure's order.", "The listed frequencies are harmonic, at Γ and transverse, with each degenerate set given once, and a negative one is imaginary. Stability away from Γ wasn't calculated.", "The remaining notes are on the crystal's structure and ground state.", "r²SCAN+rVV10 puts Cu's and Ag's filled d levels too high, so such a compound's gap is typically 1 to 2 eV too narrow, and can close."], "caution": "The crystal's structure or ground state is in some doubt; see the notes after the results.", "structure": {"cell": {"a": 5.599, "b": 7.609, "c": 8.836}, "sites": [["Ag", "2a", 0, 0, 0], ["Ag", "4k", 0.25, 0.25, 0.7956], ["As", "2d", 0, 0, 0.5], ["F", "4g", 0, 0.2781, 0], ["F", "4h", 0, 0.2266, 0.5], ["F", "8l", 0.2197, -0.0043, 0.6409]], "relaxed_in": "r²SCAN+rVV10", "starting_structure": "a calculated one from the Alexandria database"}, "values": {"static_permittivity": null, "electronic_permittivity": 2.55, "ionic_permittivity": null, "refractive_index": 1.6, "principal_refractive_indices": [1.582, 1.582, 1.625], "birefringence": 0.043, "reflectance_below_the_gap": 0.053, "electronic_polarisability_Å3_per_formula_unit": 15.3, "static_permittivity_tensor": null, "electronic_permittivity_tensor": [[2.5, 0, 0], [0, 2.5, 0], [0, 0, 2.64]], "born_charges_e": [{"site": "Ag1", "mean": 0.99, "tensor": [[0.8, 0, 0], [0, 1.63, 0], [0, 0, 0.53]]}, {"site": "Ag2", "mean": 1.25, "tensor": [[1.16, 0.07, 0], [0.14, 1.02, 0], [0, 0, 1.58]]}, {"site": "As", "mean": 4.12, "tensor": [[3.78, 0, 0], [0, 3.74, 0], [0, 0, 4.83]]}, {"site": "F1", "mean": -1.0, "tensor": [[-1.12, 0, 0.58], [0, -1.07, 0], [0.25, 0, -0.83]]}, {"site": "F2", "mean": -0.89, "tensor": [[-0.62, 0, -0.1], [0, -1.16, 0], [-0.07, 0, -0.87]]}, {"site": "F3", "mean": -0.96, "tensor": [[-0.85, -0.05, -0.33], [-0.14, -0.74, -0.27], [-0.39, -0.17, -1.28]]}], "infrared_active_frequencies_cm-1": [-49, -31, 7, 31, 31, 59, 62, 68, 82, 114, 139, 166, 170, 235, 245, 261, 348, 360, 381, 387, 391, 392, 397, 539, 642, 674, 711], "permittivity_that_each_adds": null, "other_optical_frequencies_cm-1": [133, 276, 283, 359, 576, 666], "highest_polar_longitudinal_frequency_cm-1": 732}, "ground_state": {"method": "r²SCAN+rVV10", "program": "dft", "energy_above_hull_meV_per_atom": 116, "magnetic_order": "none"}, "notes_on_the_results": {"notes": ["The static permittivity is too unsure to count as a result. A vibration at Γ is imaginary, at 49i cm⁻¹, so in r²SCAN+rVV10 the crystal would distort, unless zero-point motion or heat holds it. The ions' response holds only at a minimum. Moving the atoms along the vibration at 49i cm⁻¹ would lower the space group to C2. From the electrons and the real vibrations alone, the static permittivity would be 6.75 along a, 61.8 along b and 5.88 along c, with a mean of 24.8. That leaves out a polar vibration that came out imaginary or at zero, so a real crystal's value may be far higher for a field along that vibration's dipole.", "The lowest optical vibration's kinetic energy is 70% F and 30% Ag, and the highest one's 73% F and 27% As.", "By site, the lowest vibration's kinetic energy is 69% F1 and 25% Ag2.", "The remaining notes are on the crystal's structure and ground state.", "The crystal's relaxation moved far from the starting structure.", "The crystal's strongest bonds, judged by their lengths, formed layers before its relaxation, and now form a three-dimensional network."], "on_the_method": {"known_error": "In our tests against measurements, in r²SCAN, electronic permittivities under 5, in transition metals' compounds, were typically 10% off (4 crystals)."}}, "run_times": {"this_property": ["r²SCAN+rVV10 finite-difference Γ-point phonons with their ground state (12 atoms, 96 k-points): 2.5 min on 16 vCPUs (Intel Xeon).", "r²SCAN DFPT permittivity and Born charges with their ground state (12 atoms, 96 k-points, further k-points of its own for the field's response): 37 s on 16 vCPUs (AMD EPYC).", "Together these used 50 vCPU-minutes."]}}